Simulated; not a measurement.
{"formula": "Sr2PdRhO6", "space_group": "C2/m", "property": "plasma frequency and Fermi velocity", "method": {"name": "r²SCAN", "program": "The DFT code and BoltzTraP2 26.3.1", "known_error": "In our tests on 28 metals, its plasma frequencies missed the measured ones by 13% in the median and were mostly too high, most of all in the magnets Fe and FeSn, at 1.7 and 2.6 times the measured."}, "notes": ["BoltzTraP2 interpolated the bands from 1148 irreducible k-points. The sums over the Fermi surface are at 300 K, without spin–orbit coupling. The plasma frequency is Drude's, unscreened. All electrons are taken to have one mean free path λ, which isn't calculated. Correlations that make electrons heavier are left out.", "These are the figures of the magnetic order that is given, and can change much with that order.", "The remaining notes are on the crystal's structure and ground state.", "Without a U, r²SCAN can turn an insulating oxide or halide with moments into a metal.", "r²SCAN can give a metal moments that are too large, or that the real one lacks, and can choose the wrong order."], "caution": "Some of these results are doubtful; see the notes after them.", "values": {"plasma_frequency_eV": 0.96, "rms_fermi_velocity_1e5_m_per_s": 1.57, "resistivity_times_mean_free_path_1e-16_ohm_m2": 110, "lowest_plasma_frequency_eV": 0.31, "highest_plasma_frequency_eV": 1.28, "resistivity_times_mean_free_path_along_best_axis_1e-16_ohm_m2": 73.0, "resistivity_times_mean_free_path_along_worst_axis_1e-16_ohm_m2": 576, "spin_polarisation_of_current_percent": -100}, "structure": {"cell": {"a": 10.504, "b": 5.391, "c": 5.056, "beta": 110.18}, "sites": [["Sr", "4i", 0.2285, 0, 0.7101], ["Pd", "2a", 0, 0, 0], ["Rh", "2d", 0, 0.5, 0.5], ["O", "4i", 0.325, 0, 0.2284], ["O", "8j", 0.0721, 0.2469, 0.3043]], "relaxed_in": "r²SCAN", "starting_structure": "a calculated one from the Alexandria database"}, "ground_state": {"method": "r²SCAN", "program": "dft", "energy_above_hull_meV_per_atom": 78, "magnetic_order": "ferromagnetic", "kind_of_order_is_decided_in_this_method": false}, "notes_on_the_results": {"notes": ["The plasma frequency is 1.28 eV along c, 1.02 along b and 0.31 normal to the bc plane, with a root mean square of 0.96.", "The resistivity times λ is 73.0 × 10⁻¹⁶ Ω m² along c, 85.0 along b and 576 normal to the bc plane, with a harmonic mean of 110.", "The mean plasma frequency is 0.00 eV for the majority spin and 0.96 eV for the minority spin, which add in squares. In these sums the two spins have 0.00 and 0.19 states per eV and atom. With one relaxation time, the current's spin polarisation is 100%, in favour of the minority spin.", "In this method it has few carriers, whose number rests on a slight overlap of the bands, so these figures are only rough.", "The remaining notes are on the crystal's structure and ground state.", "The magnetic order is undecided, since the lowest states are too close to rank with confidence.", "The ground state leaves out spin–orbit coupling, which is strong on Rh, and can change or remove the moments, and with them the order and any gap."]}, "run_times": {"this_property": ["r²SCAN single point with band energies, 6 runs (10 atoms, 864 k-points, spin-polarised): from 26 s to 52 s (both of those: bands at 320 k-points) on 16 vCPUs, summing to 3.8 min.", "BoltzTraP2, band interpolation and Boltzmann transport, 3 runs (10 atoms, 6 bands): from 4 s (163 irreducible k-points) to 7 s (1,148 irreducible k-points) on 4 vCPUs (AMD EPYC), summing to 15 s.", "Together these used 62 vCPU-minutes."]}}